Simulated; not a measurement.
{"what": "One H atom of 25 eV hits bare Ru(0001), along the normal, as an ion from a plasma would", "aimed_at": "a point 0.1 Å from the highest Ru atom", "series": "Other records change one of the energy, the projectile, the angle, the aim and the surface.", "method": "Born–Oppenheimer dynamics on r²SCAN forces from plane-wave PAW DFT in VASP, at a cutoff of 400 eV, with the PAW files Ru_sv_GW and H_GW, the Γ point, Gaussian smearing of 0.2 eV and no dipole correction. Our script moved the atoms by velocity Verlet, with a varying time step. The slab was relaxed in r²SCAN, to forces of 0.02 eV/Å, and starts at rest, with no thermal or zero-point motion. The H arrives as a neutral atom with 25 eV far from the surface, and stands for an ion that has been neutralised on its way in. It starts 1.1 Å beyond a bond's length, without spin, which the metal would soon quench, and at the speed that gives the total energy of the spin-polarised atom far away. The atoms at the slab's back are on weak springs, with friction and a mass of at least 16 daltons, so that they take up the shock as a deep solid would. Atoms over 5.3 Å to the side of the first contact have a weaker friction, which takes up what would have spread sideways, unless the projectile has touched them or they're off their sites. Spin-polarised states are tried as atoms come loose, but only for H and for those with two or more unpaired electrons when free, and not always for fast ones, which can be taken out from 1 Å beyond a bond's length. If a trial's state is lower, and the atom or group that gains the moment is loose, that gets the difference back as motion, having been pulled back by too high a state. Otherwise the difference is lost. Whatever comes clear of the slab is taken out of the cell, and its energy is corrected for the rest of its way by calculating it and the slab apart. The run ends 60 fs after the last atom had 1 eV or was on its way out, or at a limit of time or steps. It goes on for up to 510 fs after the hardest collision while a halogen, or a projectile heavier than He, is driven in and most of the energy is potential, since it may then rebound. If a bond has changed, an atom other than H is over 2 Å from its place, or the slab has gained or lost an atom, it's then relaxed with its back held, which is a sudden quench.", "surface": "The slab was cut from the bulk crystal, with 5 atomic layers. The lowest 2 are held at the bulk's places. For this impact it was repeated sideways, to 2.33 times the area. The cell is Ru₁₄₀, over 176 Å², and 8.4 Å thick. Here only 28 atoms count as its back, and the rest are free.", "known_errors": "This is one trajectory, and no yield or mean. The first collision changes smoothly with the aim and the energy, but what leaves and what damage stays can change wholly with a shift of a few tenths of an Å, as a real surface's vibrations would bring. The surface is undamaged, where one under a plasma is soon disordered. The electrons stay in their ground state, so an ion's neutralisation energy and any heating of the electrons are left out. Along the part of its path that lies no more than 1 Å outside the slab, Lindhard and Scharff's formula puts the projectile's loss to them at 0.1 eV (under 1% of its energy), which is only a rough guide for so slow an atom. For H on a metal the loss to the electrons may well be larger than the loss to the atoms that is calculated here: in simulations with electronic friction, H of 2.76 eV on W(110) gave the atoms only 3 to 16% of its mean loss (Martin-Barrios et al., Phys. Chem. Chem. Phys. 24, 20813 (2022)). The usual cells' sizes and frictions were tested with the learned potential NEP89 and a ZBL repulsion, on 780 impacts of Ar at 25 to 75 eV on 13 surfaces, against cells of about 800 to 1,500 atoms, which for the amorphous ones were wider but no deeper. The projectile's fate was the same in 97%, and the energy that it kept differed by a mean 0.4% of the impact's. Where either cell lost an atom off its top, both lost as many in about 70%. The counts of broken bonds differed by 28% of their mean. This sort of impact hasn't been checked against measurements.", "doubts": ["Some of these results are doubtful; see the notes after them."], "depths": "Depths count down from the host's top, which is the highest atom of its own elements in the slab at rest, outside any loose molecule, and are negative above that. Bonds are judged by distance.", "first_atoms_near_the_line_of_flight_in_r²SCAN": [{"atom": "Ru", "depth_Å": 0.0, "off_the_line_by_Å": 0.1, "bonded_to": "9 Ru", "its_shortest_bond_Å": 2.57, "Bader_charge_e": -0.06}, {"atom": "Ru", "depth_Å": 2.05, "off_the_line_by_Å": 1.48, "bonded_to": "12 Ru", "its_shortest_bond_Å": 2.57, "Bader_charge_e": 0.07}, {"atom": "Ru", "depth_Å": 2.05, "off_the_line_by_Å": 1.54, "bonded_to": "12 Ru", "its_shortest_bond_Å": 2.57, "Bader_charge_e": 0.07}, {"atom": "Ru", "depth_Å": 2.05, "off_the_line_by_Å": 1.65, "bonded_to": "12 Ru", "its_shortest_bond_Å": 2.57, "Bader_charge_e": 0.07}], "outcome_in_r²SCAN": "The H is reflected, and keeps 24.13 eV (96.5% of its energy). Nothing else leaves within 70 fs. No bond is left broken or new.", "the_trajectory_in_r²SCAN": {"fs": 70, "steps": 70, "the_projectile's_greatest_depth_Å": -0.76, "its_closest_approaches_Å": {"Ru": 0.77}, "what_came_clear": [{"what": "H", "through": "the top", "clear_after_fs": 7, "kinetic_energy_far_away_eV": 24.13, "degrees_from_the_normal": 19, "turned_by_degrees": 161, "cost_of_the_rest_of_its_way_when_taken_out_eV": 0.45}], "greatest_kinetic_energy_of_one_of_the_slab's_atoms_eV": {"Ru": {"in_the_trajectory": 0.97, "from_a_head-on_collision_of_two_free_atoms": 0.98}}, "where_the_energy_is_at_the_end_eV": {"the_motion_of_all_that_left": 24.13, "the_motion_of_all_that_stayed": 0.44, "potential_energy": 0.53, "taken_up_by_friction": 0.0, "lost_by_the_total's_error": -0.1}, "some_steps": {"columns": ["fs", "the projectile's depth, Å", "its kinetic energy, eV", "its nearest atom, Å", "the slab's kinetic energy, eV", "the potential energy, eV"], "rows": [[0.1, -2.81, 25.38, "Ru 2.81", 0.0, -0.38], [1.0, -2.18, 26.64, "Ru 2.18", 0.0, -1.65], [1.9, -1.55, 27.51, "Ru 1.55", 0.0, -2.53], [2.8, -0.93, 16.04, "Ru 0.93", 0.01, 8.84], [3.3, -0.76, 0.44, "Ru 0.77", 0.22, 24.67], [4.4, -1.24, 25.25, "Ru 1.29", 0.95, -1.15], [5.3, -1.84, 26.34, "Ru 1.93", 0.96, -2.23], [6.2, -2.43, 25.04, "Ru 2.57", 0.94, -0.91], [46.3, null, null, null, 0.32, 0.66]]}}, "the_hardest_collision": {"about": "The step with the greatest force on the projectile, before anything had left. Its potential energy counts from the slab at rest and the projectile far away, and is a single point in each method on r²SCAN's structures. ", "fs": 3.3, "depth_Å": -0.76, "nearest_atom": "Ru", "distance_Å": 0.77, "r²SCAN_force_eV_per_Å": 148.0, "the_projectile's_kinetic_energy_eV": 0.44, "potential_energy_eV": {"r²SCAN": 24.67, "r²SCAN+rVV10": 24.66, "PBEsol": 24.74, "RPBE": 25.06}, "the_methods'_spread": "0.40 eV, which is 2% of the impact's energy"}, "starting_structure": {"about": "36 atoms at and beneath the first contact, relaxed in r²SCAN. All places are in Cartesian Å, with x and y from the aim, and z from the host's top. The line of flight crosses x = y = 0 at z = 0.00.", "cell": [[9.343, -10.788, 0.0], [14.014, 2.697, 0.0], [0.0, 0.0, 22.4]], "atoms": ["Ru -0.09 -0.03 0.00", "Ru 2.24 1.31 0.00", "Ru 2.24 -1.38 0.00", "Ru -0.09 2.66 0.00", "Ru -0.09 -2.73 0.00", "Ru -2.43 1.31 0.00", "Ru -2.43 -1.38 0.00", "Ru 4.58 -0.03 0.00", "Ru 2.24 4.01 0.00", "Ru 2.24 -4.08 0.00", "Ru -2.43 4.01 0.00", "Ru -2.43 -4.08 0.00", "Ru -4.77 -0.03 0.00", "Ru 4.58 2.66 0.00", "Ru 4.58 -2.73 0.00", "Ru -0.09 5.36 0.00", "Ru -0.09 -5.43 0.00", "Ru 0.68 1.31 -2.05", "Ru 0.68 -1.38 -2.05", "Ru -1.65 -0.03 -2.05", "Ru 3.02 -0.03 -2.05", "Ru -1.65 2.66 -2.05", "Ru -1.65 -2.73 -2.05", "Ru 3.02 2.66 -2.05", "Ru 0.68 4.01 -2.05", "Ru 3.02 -2.73 -2.05", "Ru 0.68 -4.08 -2.05", "Ru -3.99 1.31 -2.05", "Ru -3.99 -1.38 -2.05", "Ru -0.09 -0.03 -4.20", "Ru 2.24 1.31 -4.20", "Ru 2.24 -1.38 -4.20", "Ru -0.09 2.66 -4.20", "Ru -0.09 -2.73 -4.20", "Ru -2.43 1.31 -4.20", "Ru -2.43 -1.38 -4.20"]}, "notes_on_the_results": {"doubts": ["The total energy's final error, of 0.10 eV (under 1% of the impact's energy), is over a tenth of the little that the projectile lost."]}, "run_times": ["a relaxation in VASP, with no result: 5,925 s on 32 vCPUs (AMD EPYC).", "r²SCAN relaxation in VASP (140 atoms): 9,055 s on 32 vCPUs (Intel Xeon).", "single points of a free atom or molecule in VASP, in several spin states (r²SCAN) (1 atoms): 30 s on 16 vCPUs (AMD EPYC).", "a leg of a r²SCAN trajectory in VASP, 2 runs (141 atoms): 8,269 to 12,250 s each on 32 vCPUs (AMD EPYC, Intel Xeon).", "single points in VASP (r²SCAN, r²SCAN+rVV10, PBEsol, RPBE), 2 runs (140 to 141 atoms): 2,354 to 3,000 s each on 32 vCPUs (AMD EPYC).", "single points of a free atom or molecule in VASP, in several spin states (r²SCAN, r²SCAN+rVV10, PBEsol, RPBE) (1 atoms): 65 s on 16 vCPUs (AMD EPYC).", "r²SCAN single point in VASP, with Bader's charges by critic2 (140 atoms): 2,023 s on 32 vCPUs (AMD EPYC)."]}